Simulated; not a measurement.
{"formula": "Ti3Fe2Rh", "space_group": "P4/mmm", "property": "orbital make-up of the electronic states", "method": {"name": "r²SCAN, with Löwdin's projections of the states", "program": "our DFT code", "known_error": "In our tests on 61 crystals, our DFT code and VASP agreed within 0.05 eV on a centre and 1 point on a share nine times in ten, but another choice of orbitals often changes a share by 10 to 60% of itself, and typically moves a centre by 0.1 eV, or by 0.3 for an early metal's d and 0.7 for a metal's p."}, "notes": ["Our DFT code projects the states on free atoms' orbitals, made orthogonal by Löwdin's method, and our own script averages over energy, so counts and shares are approximate.", "A shell's centre is the mean energy of the middle 80% of its filled states, over all its element's atoms, and its marks are the means around their 10% and 90% points. Its count includes its share of the bonds, so a formally empty shell has one too.", "Energies are from the Fermi level, and states are counted down to −12 eV, or −17 for Ti 3d. A shell may have gaps between its marks, so its centre is a mean and needn't be a level. Weight in a distant band can pull a mark far out, and the centre too.", "Densities of states are of both spins, and are converged to about 5%, except beside narrow peaks and in dips. Those at the Fermi level are averaged over about 0.1 eV, so beside a steep edge they take in its tail.", "The rest of the states lies in shells that aren't named, such as most elements' outer s, or in no orbital, as between the atoms. Most metals' empty p shells aren't projected on, so their neighbours' counts and shares take in part of that weight.", "The remaining notes are on the crystal's structure and ground state.", "r²SCAN can give a metal moments that are too large, or that the real one lacks, and can choose the wrong order."], "values": {"filled_shells": {"Ti 3d": {"electrons_per_atom": 2.9, "centre_eV": -2.34, "lower_mark_eV": -4.3, "upper_mark_eV": -0.8}, "Fe 3d": {"electrons_per_atom": 6.9, "centre_eV": -2.05, "lower_mark_eV": -3.5, "upper_mark_eV": -0.8}, "Rh 4d": {"electrons_per_atom": 8.3, "centre_eV": -3.56, "lower_mark_eV": -4.8, "upper_mark_eV": -1.9}}, "states_at_the_fermi_level_per_eV_per_atom": 0.44, "mean_states_per_eV_per_atom_in_ranges_from_the_fermi_level": {"−1.5 to 0 eV": 0.86, "−0.3 to 0 eV": 0.46, "0 to 0.3 eV": 0.54, "0 to 1.5 eV": 1.12}, "shares_at_the_fermi_level_percent": {"Ti 3d": 46, "Fe 3d": 27, "Rh 4d": 8, "the rest": 20}, "states_at_the_fermi_level_per_eV_per_atom_of_its_element": {"Ti 3d": 0.4, "Fe 3d": 0.35, "Rh 4d": 0.2}}, "structure": {"cell": {"a": 3.006, "c": 9.128}, "sites": [["Ti", "1a", 0, 0, 0], ["Ti", "2g", 0, 0, 0.321], ["Fe", "2h", 0.5, 0.5, 0.1665], ["Rh", "1d", 0.5, 0.5, 0.5]], "relaxed_in": "r²SCAN", "starting_structure": "a calculated one from the Alexandria database"}, "ground_state": {"method": "r²SCAN", "program": "our DFT code", "energy_above_hull_meV_per_atom": 0, "magnetic_order": "ferrimagnetic"}, "notes_on_the_results": {"notes": ["Within 1.5 eV of the Fermi level the density of states, per eV and atom and averaged over about 0.1 eV, is highest (1.59) at the lower end of that range. Within 1.5 eV of the Fermi level it is lowest (0.44) at −0.10 eV."]}, "run_times": {"this_property": ["Our DFT code, r²SCAN single point with density of states (6 atoms, 576 k-points, 3,872-point k-mesh for the density of states, spin-polarised): 33 s on 16 vCPUs (AMD EPYC)."]}}